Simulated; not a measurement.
{"formula": "Ba2GeSb4S10", "space_group": "P4_2/mbc", "property": "infrared spectrum", "method": {"name": "r²SCAN+rVV10, from the harmonic vibrations at Γ and the Born charges, with the response to a field in r²SCAN", "program": "dft", "known_error": "In our tests of r²SCAN on 200 measured infrared and Raman lines of 41 crystals, half of the frequencies were within 1.6% and nine in ten within 7%, soft ones worst, but no intensity was compared with a measurement."}, "notes": ["By symmetry, the optical modes are 13A1g + 15B1g + 14B2g + 23Eg, seen in Raman spectra alone; 11A2u + 28Eu, seen in infrared spectra alone; and 11A1u + 14A2g + 11B1u + 10B2u, seen in neither.", "Only a few kinds of bond are examined in naming a mode's motion, so it may also stretch others.", "The lines are at their harmonic, transverse frequencies. Stability away from Γ wasn't calculated. Intensities are areas, averaged over directions and for a mole of the formula as it's written. A relative one has the largest as 100, and is null where symmetry forbids the line. Brackets give the direction of the field that is absorbed. Only the main shares of the kinetic energy are given.", "The values leave out spin–orbit coupling.", "The remaining notes are on the crystal's structure and ground state.", "The gap in r²SCAN+rVV10 is typically 20 to 30% too narrow, by our tests."], "structure": {"cell": {"a": 11.393, "c": 13.569}, "sites": [["Ba", "8g", 0.2334, 0.7334, 0.25], ["Ge", "4b", 0, 0, 0.25], ["Sb", "8h", 0.039, 0.845, 0], ["Sb", "8h", 0.1309, 0.4126, 0], ["S", "8h", 0.2306, 0.7437, 0], ["S", "16i", 0.0192, 0.1531, 0.3492], ["S", "16i", 0.021, 0.3185, 0.1335]], "relaxed_in": "r²SCAN+rVV10", "starting_structure": "a measured one from the Crystallography Open Database"}, "values": {"infrared_active_lines": 39, "strongest_line_cm-1": 192, "its_intensity_km_per_mol": 1609, "total_intensity_km_per_mol": 7428, "highest_polar_longitudinal_frequency_cm-1": 401, "lines": [{"frequency_cm-1": 38, "symmetry": "A1g", "relative_intensity": null, "raman_active": true, "kinetic_energy": "Sb 52%, Ba 33%, S 16%"}, {"frequency_cm-1": 38, "symmetry": "Eg", "relative_intensity": null, "raman_active": true, "kinetic_energy": "Sb 51%, Ba 30%, S 16%"}, {"frequency_cm-1": 40, "symmetry": "Eu (⊥ c)", "relative_intensity": 1, "raman_active": false, "kinetic_energy": "Sb 80%, S 17%"}, {"frequency_cm-1": 42, "symmetry": "B1g", "relative_intensity": null, "raman_active": true, "kinetic_energy": "Sb 85%"}, {"frequency_cm-1": 43, "symmetry": "Eg", "relative_intensity": null, "raman_active": true, "kinetic_energy": "Ba 35%, S 27%, Sb 26%"}, {"frequency_cm-1": 47, "symmetry": "Eu (⊥ c)", "relative_intensity": 1, "raman_active": false, "kinetic_energy": "Sb 64%, S 25%"}, {"frequency_cm-1": 49, "symmetry": "A1g", "relative_intensity": null, "raman_active": true, "kinetic_energy": "Sb 52%, Ba 29%, S 19%"}, {"frequency_cm-1": 51, "symmetry": "Eg", "relative_intensity": null, "raman_active": true, "kinetic_energy": "Ba 45%, Sb 36%, S 18%"}, {"frequency_cm-1": 51, "symmetry": "A1u", "relative_intensity": null, "raman_active": false, "kinetic_energy": "Sb 44%, Ba 43%"}, {"frequency_cm-1": 52, "symmetry": "B2g", "relative_intensity": null, "raman_active": true, "kinetic_energy": "Sb 58%, S 30%"}, {"frequency_cm-1": 53, "symmetry": "B1u", "relative_intensity": null, "raman_active": false, "kinetic_energy": "Ba 70%, Sb 20%"}, {"frequency_cm-1": 53, "symmetry": "B2u", "relative_intensity": null, "raman_active": false, "kinetic_energy": "Ba 79%, S 16%"}, {"frequency_cm-1": 57, "symmetry": "A2g", "relative_intensity": null, "raman_active": false, "kinetic_energy": "Sb 59%, Ba 21%, S 20%"}, {"frequency_cm-1": 57, "symmetry": "Eg", "relative_intensity": null, "raman_active": true, "kinetic_energy": "Sb 75%"}, {"frequency_cm-1": 61, "symmetry": "B1g", "relative_intensity": null, "raman_active": true, "kinetic_energy": "Ba 43%, Sb 31%, S 25%"}, {"frequency_cm-1": 62, "symmetry": "Eg", "relative_intensity": null, "raman_active": true, "kinetic_energy": "Sb 41%, Ba 34%, S 18%"}, {"frequency_cm-1": 63, "symmetry": "Eu (⊥ c)", "relative_intensity": 0, "raman_active": false, "kinetic_energy": "Ba 43%, Sb 29%, S 20%"}, {"frequency_cm-1": 63, "symmetry": "A2u (∥ c)", "relative_intensity": 7, "raman_active": false, "kinetic_energy": "Sb 61%, Ba 24%"}, {"frequency_cm-1": 64, "symmetry": "B1u", "relative_intensity": null, "raman_active": false, "kinetic_energy": "Ba 58%, Sb 31%"}, {"frequency_cm-1": 65, "symmetry": "A1u", "relative_intensity": null, "raman_active": false, "kinetic_energy": "Sb 65%, S 17%, Ge 15%"}, {"frequency_cm-1": 66, "symmetry": "B2u", "relative_intensity": null, "raman_active": false, "kinetic_energy": "Sb 71%, S 23%"}, {"frequency_cm-1": 67, "symmetry": "B2g", "relative_intensity": null, "raman_active": true, "kinetic_energy": "Ba 81%, Sb 18%"}, {"frequency_cm-1": 67, "symmetry": "Eu (⊥ c)", "relative_intensity": 3, "raman_active": false, "kinetic_energy": "Ba 71%, Sb 22%"}, {"frequency_cm-1": 67, "symmetry": "A2u (∥ c)", "relative_intensity": 10, "raman_active": false, "kinetic_energy": "Ba 68%, Sb 25%"}, {"frequency_cm-1": 69, "symmetry": "Eu (⊥ c)", "relative_intensity": 0, "raman_active": false, "kinetic_energy": "Ba 52%, Sb 36%"}, {"frequency_cm-1": 73, "symmetry": "A2g", "relative_intensity": null, "raman_active": false, "kinetic_energy": "Ba 73%, Sb 22%"}, {"frequency_cm-1": 73, "symmetry": "Eu (⊥ c)", "relative_intensity": 0, "raman_active": false, "kinetic_energy": "Sb 76%"}, {"frequency_cm-1": 73, "symmetry": "B1g", "relative_intensity": null, "raman_active": true, "kinetic_energy": "Ba 53%, Sb 27%, S 17%"}, {"frequency_cm-1": 77, "symmetry": "B1u", "relative_intensity": null, "raman_active": false, "kinetic_energy": "Sb 48%, Ba 31%, S 21%"}, {"frequency_cm-1": 77, "symmetry": "A2g", "relative_intensity": null, "raman_active": false, "kinetic_energy": "Ba 56%, Sb 30%"}, {"frequency_cm-1": 77, "symmetry": "B1g", "relative_intensity": null, "raman_active": true, "kinetic_energy": "Ba 64%, Sb 26%"}, {"frequency_cm-1": 78, "symmetry": "A1g", "relative_intensity": null, "raman_active": true, "kinetic_energy": "Sb 51%, Ba 27%, S 22%"}, {"frequency_cm-1": 80, "symmetry": "Eg", "relative_intensity": null, "raman_active": true, "kinetic_energy": "Ba 43%, Sb 40%, S 17%"}, {"frequency_cm-1": 83, "symmetry": "B2u", "relative_intensity": null, "raman_active": false, "kinetic_energy": "Sb 78%, S 19%"}, {"frequency_cm-1": 83, "symmetry": "Eg", "relative_intensity": null, "raman_active": true, "kinetic_energy": "Sb 43%, S 28%, Ba 18%"}, {"frequency_cm-1": 85, "symmetry": "Eg", "relative_intensity": null, "raman_active": true, "kinetic_energy": "S 40%, Ba 30%, Ge 23%"}, {"frequency_cm-1": 85, "symmetry": "A1u", "relative_intensity": null, "raman_active": false, "kinetic_energy": "Ba 47%, Sb 29%, S 23%"}, {"frequency_cm-1": 86, "symmetry": "Eu (⊥ c)", "relative_intensity": 0, "raman_active": false, "kinetic_energy": "Sb 51%, S 27%"}, {"frequency_cm-1": 86, "symmetry": "B2g", "relative_intensity": null, "raman_active": true, "kinetic_energy": "Sb 85%"}, {"frequency_cm-1": 88, "symmetry": "A2u (∥ c)", "relative_intensity": 10, "raman_active": false, "kinetic_energy": "Ba 74%"}, {"frequency_cm-1": 91, "symmetry": "B1g", "relative_intensity": null, "raman_active": true, "kinetic_energy": "Sb 50%, S 27%"}, {"frequency_cm-1": 92, "symmetry": "A1g", "relative_intensity": null, "raman_active": true, "kinetic_energy": "Sb 76%, S 21%"}, {"frequency_cm-1": 93, "symmetry": "A2g", "relative_intensity": null, "raman_active": false, "kinetic_energy": "Sb 61%, Ba 23%, S 16%"}, {"frequency_cm-1": 95, "symmetry": "B1u", "relative_intensity": null, "raman_active": false, "kinetic_energy": "S 53%, Sb 40%"}, {"frequency_cm-1": 97, "symmetry": "Eu (⊥ c)", "relative_intensity": 32, "raman_active": false, "kinetic_energy": "S 37%, Ba 29%, Ge 25%"}, {"frequency_cm-1": 99, "symmetry": "B2g", "relative_intensity": null, "raman_active": true, "kinetic_energy": "Sb 66%, S 23%"}, {"frequency_cm-1": 100, "symmetry": "Eg", "relative_intensity": null, "raman_active": true, "kinetic_energy": "S 36%, Ba 31%, Sb 16%"}, {"frequency_cm-1": 106, "symmetry": "Eu (⊥ c)", "relative_intensity": 4, "raman_active": false, "kinetic_energy": "Sb 44%, Ba 24%, S 24%"}, {"frequency_cm-1": 108, "symmetry": "A2g", "relative_intensity": null, "raman_active": false, "kinetic_energy": "Sb 71%, S 20%"}, {"frequency_cm-1": 112, "symmetry": "Eu (⊥ c)", "relative_intensity": 7, "raman_active": false, "kinetic_energy": "Ge 33%, Sb 33%, S 27%"}, {"frequency_cm-1": 115, "symmetry": "Eg", "relative_intensity": null, "raman_active": true, "kinetic_energy": "S 93%"}, {"frequency_cm-1": 117, "symmetry": "A1u", "relative_intensity": null, "raman_active": false, "kinetic_energy": "S 55%, Sb 32%"}, {"frequency_cm-1": 118, "symmetry": "B2g", "relative_intensity": null, "raman_active": true, "kinetic_energy": "S 46%, Sb 27%, Ge 26%"}, {"frequency_cm-1": 120, "symmetry": "B1u", "relative_intensity": null, "raman_active": false, "kinetic_energy": "S 91%"}, {"frequency_cm-1": 121, "symmetry": "B1g", "relative_intensity": null, "raman_active": true, "kinetic_energy": "Ge 32%, Sb 29%, S 29%"}, {"frequency_cm-1": 123, "symmetry": "A2u (∥ c)", "relative_intensity": 39, "raman_active": false, "kinetic_energy": "S 58%, Sb 31%"}, {"frequency_cm-1": 127, "symmetry": "A1u", "relative_intensity": null, "raman_active": false, "kinetic_energy": "S 87%"}, {"frequency_cm-1": 128, "symmetry": "Eu (⊥ c)", "relative_intensity": 2, "raman_active": false, "kinetic_energy": "Sb 73%, S 22%"}, {"frequency_cm-1": 129, "symmetry": "B2u", "relative_intensity": null, "raman_active": false, "kinetic_energy": "S 80%"}, {"frequency_cm-1": 129, "symmetry": "A2g", "relative_intensity": null, "raman_active": false, "kinetic_energy": "Sb 85%"}, {"frequency_cm-1": 131, "symmetry": "A2u (∥ c)", "relative_intensity": 6, "raman_active": false, "kinetic_energy": "S 78%, Ge 18%"}, {"frequency_cm-1": 131, "symmetry": "A1g", "relative_intensity": null, "raman_active": true, "kinetic_energy": "Sb 58%, S 41%"}, {"frequency_cm-1": 131, "symmetry": "Eg", "relative_intensity": null, "raman_active": true, "kinetic_energy": "S 76%"}, {"frequency_cm-1": 132, "symmetry": "Eu (⊥ c)", "relative_intensity": 0, "raman_active": false, "kinetic_energy": "Sb 50%, S 45%"}, {"frequency_cm-1": 133, "symmetry": "B2g", "relative_intensity": null, "raman_active": true, "kinetic_energy": "Sb 84%"}, {"frequency_cm-1": 134, "symmetry": "Eg", "relative_intensity": null, "raman_active": true, "kinetic_energy": "S 84%"}, {"frequency_cm-1": 139, "symmetry": "B1g", "relative_intensity": null, "raman_active": true, "kinetic_energy": "Sb 73%"}, {"frequency_cm-1": 141, "symmetry": "Eu (⊥ c)", "relative_intensity": 4, "raman_active": false, "kinetic_energy": "S 65%, Sb 29%"}, {"frequency_cm-1": 141, "symmetry": "B1u", "relative_intensity": null, "raman_active": false, "kinetic_energy": "S 56%, Ba 27%, Sb 17%"}, {"frequency_cm-1": 142, "symmetry": "A2g", "relative_intensity": null, "raman_active": false, "kinetic_energy": "S 83%"}, {"frequency_cm-1": 143, "symmetry": "A1g", "relative_intensity": null, "raman_active": true, "kinetic_energy": "S 66%, Sb 30%"}, {"frequency_cm-1": 144, "symmetry": "Eu (⊥ c)", "relative_intensity": 0, "raman_active": false, "kinetic_energy": "S 62%, Sb 29%"}, {"frequency_cm-1": 146, "symmetry": "A1u", "relative_intensity": null, "raman_active": false, "kinetic_energy": "S 86%"}, {"frequency_cm-1": 151, "symmetry": "B2u", "relative_intensity": null, "raman_active": false, "kinetic_energy": "S 90%"}, {"frequency_cm-1": 154, "symmetry": "B2g", "relative_intensity": null, "raman_active": true, "kinetic_energy": "S 90%"}, {"frequency_cm-1": 156, "symmetry": "Eu (⊥ c)", "relative_intensity": 13, "raman_active": false, "kinetic_energy": "S 91%"}, {"frequency_cm-1": 157, "symmetry": "A2g", "relative_intensity": null, "raman_active": false, "kinetic_energy": "S 85%"}, {"frequency_cm-1": 159, "symmetry": "Eg", "relative_intensity": null, "raman_active": true, "kinetic_energy": "S 88%"}, {"frequency_cm-1": 161, "symmetry": "A2u (∥ c)", "relative_intensity": 28, "raman_active": false, "kinetic_energy": "S 88%"}, {"frequency_cm-1": 161, "symmetry": "Eu (⊥ c)", "relative_intensity": 10, "raman_active": false, "kinetic_energy": "S 74%, Sb 22%"}, {"frequency_cm-1": 165, "symmetry": "B1g", "relative_intensity": null, "raman_active": true, "kinetic_energy": "S 88%"}, {"frequency_cm-1": 167, "symmetry": "B1u", "relative_intensity": null, "raman_active": false, "kinetic_energy": "S 83%, Sb 16%"}, {"frequency_cm-1": 168, "symmetry": "A2u (∥ c)", "relative_intensity": 2, "raman_active": false, "kinetic_energy": "S 95%"}, {"frequency_cm-1": 169, "symmetry": "Eg", "relative_intensity": null, "raman_active": true, "kinetic_energy": "S 88%"}, {"frequency_cm-1": 171, "symmetry": "A1g", "relative_intensity": null, "raman_active": true, "kinetic_energy": "S 76%, Sb 21%"}, {"frequency_cm-1": 172, "symmetry": "B2u", "relative_intensity": null, "raman_active": false, "kinetic_energy": "S 99%"}, {"frequency_cm-1": 177, "symmetry": "B1g", "relative_intensity": null, "raman_active": true, "kinetic_energy": "S 79%, Sb 18%"}, {"frequency_cm-1": 179, "symmetry": "Eg", "relative_intensity": null, "raman_active": true, "kinetic_energy": "S 88%"}, {"frequency_cm-1": 181, "symmetry": "A1u", "relative_intensity": null, "raman_active": false, "kinetic_energy": "S 85%"}, {"frequency_cm-1": 183, "symmetry": "B1u", "relative_intensity": null, "raman_active": false, "kinetic_energy": "S 94%"}, {"frequency_cm-1": 184, "symmetry": "B2g", "relative_intensity": null, "raman_active": true, "kinetic_energy": "S 92%"}, {"frequency_cm-1": 186, "symmetry": "Eg", "relative_intensity": null, "raman_active": true, "kinetic_energy": "S 94%"}, {"frequency_cm-1": 187, "symmetry": "A2u (∥ c)", "relative_intensity": 4, "raman_active": false, "kinetic_energy": "S 87%"}, {"frequency_cm-1": 187, "symmetry": "Eg", "relative_intensity": null, "raman_active": true, "kinetic_energy": "S 90%"}, {"frequency_cm-1": 189, "symmetry": "A2g", "relative_intensity": null, "raman_active": false, "kinetic_energy": "S 91%"}, {"frequency_cm-1": 190, "symmetry": "A1g", "relative_intensity": null, "raman_active": true, "kinetic_energy": "S 89%"}, {"frequency_cm-1": 192, "symmetry": "Eu (⊥ c)", "relative_intensity": 100, "raman_active": false, "kinetic_energy": "S 81%"}, {"frequency_cm-1": 193, "symmetry": "B2u", "relative_intensity": null, "raman_active": false, "kinetic_energy": "S 92%"}, {"frequency_cm-1": 196, "symmetry": "B1g", "relative_intensity": null, "raman_active": true, "kinetic_energy": "S 81%"}, {"frequency_cm-1": 199, "symmetry": "B2g", "relative_intensity": null, "raman_active": true, "kinetic_energy": "S 77%, Ge 21%"}, {"frequency_cm-1": 201, "symmetry": "A1u", "relative_intensity": null, "raman_active": false, "kinetic_energy": "S 94%"}, {"frequency_cm-1": 206, "symmetry": "Eu (⊥ c)", "relative_intensity": 1, "raman_active": false, "kinetic_energy": "S 90%"}, {"frequency_cm-1": 214, "symmetry": "Eg", "relative_intensity": null, "raman_active": true, "kinetic_energy": "S 92%"}, {"frequency_cm-1": 217, "symmetry": "B1u", "relative_intensity": null, "raman_active": false, "kinetic_energy": "S 98%"}, {"frequency_cm-1": 219, "symmetry": "B2u", "relative_intensity": null, "raman_active": false, "kinetic_energy": "S 99%"}, {"frequency_cm-1": 219, "symmetry": "Eg", "relative_intensity": null, "raman_active": true, "kinetic_energy": "S 93%"}, {"frequency_cm-1": 220, "symmetry": "A2u (∥ c)", "relative_intensity": 9, "raman_active": false, "kinetic_energy": "S 88%"}, {"frequency_cm-1": 224, "symmetry": "A1u", "relative_intensity": null, "raman_active": false, "kinetic_energy": "S 90%"}, {"frequency_cm-1": 227, "symmetry": "Eu (⊥ c)", "relative_intensity": 2, "raman_active": false, "kinetic_energy": "S 95%"}, {"frequency_cm-1": 233, "symmetry": "Eu (⊥ c)", "relative_intensity": 0, "raman_active": false, "kinetic_energy": "S 92%"}, {"frequency_cm-1": 235, "symmetry": "A1g", "relative_intensity": null, "raman_active": true, "kinetic_energy": "S 93%"}, {"frequency_cm-1": 238, "symmetry": "A2g", "relative_intensity": null, "raman_active": false, "kinetic_energy": "S 96%"}, {"frequency_cm-1": 243, "symmetry": "B2g", "relative_intensity": null, "raman_active": true, "kinetic_energy": "S 95%"}, {"frequency_cm-1": 245, "symmetry": "B1g", "relative_intensity": null, "raman_active": true, "kinetic_energy": "S 92%"}, {"frequency_cm-1": 298, "symmetry": "Eu (⊥ c)", "relative_intensity": 43, "raman_active": false, "kinetic_energy": "S 89%"}, {"frequency_cm-1": 300, "symmetry": "B1g", "relative_intensity": null, "raman_active": true, "kinetic_energy": "S 87%"}, {"frequency_cm-1": 301, "symmetry": "A1g", "relative_intensity": null, "raman_active": true, "kinetic_energy": "S 87%"}, {"frequency_cm-1": 310, "symmetry": "Eu (⊥ c)", "relative_intensity": 2, "raman_active": false, "kinetic_energy": "S 86%"}, {"frequency_cm-1": 314, "symmetry": "Eg", "relative_intensity": null, "raman_active": true, "kinetic_energy": "S 84%, Sb 16%"}, {"frequency_cm-1": 315, "symmetry": "A2g", "relative_intensity": null, "raman_active": false, "kinetic_energy": "S 84%, Sb 16%"}, {"frequency_cm-1": 315, "symmetry": "B1u", "relative_intensity": null, "raman_active": false, "kinetic_energy": "S 83%, Sb 17%"}, {"frequency_cm-1": 317, "symmetry": "B2g", "relative_intensity": null, "raman_active": true, "kinetic_energy": "S 83%, Sb 17%"}, {"frequency_cm-1": 317, "symmetry": "A2u (∥ c)", "relative_intensity": 27, "raman_active": false, "kinetic_energy": "S 84%, Sb 16%"}, {"frequency_cm-1": 318, "symmetry": "Eg", "relative_intensity": null, "raman_active": true, "kinetic_energy": "S 85%"}, {"frequency_cm-1": 319, "symmetry": "B1g", "relative_intensity": null, "raman_active": true, "kinetic_energy": "S 80%, Sb 19%"}, {"frequency_cm-1": 319, "symmetry": "A1u", "relative_intensity": null, "raman_active": false, "kinetic_energy": "S 83%, Sb 17%"}, {"frequency_cm-1": 320, "symmetry": "Eu (⊥ c)", "relative_intensity": 27, "raman_active": false, "kinetic_energy": "S 79%, Sb 19%"}, {"frequency_cm-1": 322, "symmetry": "Eu (⊥ c)", "relative_intensity": 7, "raman_active": false, "kinetic_energy": "S 81%, Sb 18%"}, {"frequency_cm-1": 322, "symmetry": "A1g", "relative_intensity": null, "raman_active": true, "kinetic_energy": "S 81%, Sb 19%"}, {"frequency_cm-1": 323, "symmetry": "B2g", "relative_intensity": null, "raman_active": true, "kinetic_energy": "S 83%, Sb 16%"}, {"frequency_cm-1": 330, "symmetry": "A2g", "relative_intensity": null, "raman_active": false, "kinetic_energy": "S 82%, Sb 18%"}, {"frequency_cm-1": 332, "symmetry": "B2u", "relative_intensity": null, "raman_active": false, "kinetic_energy": "S 82%, Sb 18%"}, {"frequency_cm-1": 349, "symmetry": "Eu (⊥ c)", "relative_intensity": 0, "raman_active": false, "kinetic_energy": "S 88%"}, {"frequency_cm-1": 350, "symmetry": "A1g", "relative_intensity": null, "raman_active": true, "kinetic_energy": "S 91%"}, {"frequency_cm-1": 351, "symmetry": "B1g", "relative_intensity": null, "raman_active": true, "kinetic_energy": "S 89%"}, {"frequency_cm-1": 351, "symmetry": "A2g", "relative_intensity": null, "raman_active": false, "kinetic_energy": "S 89%"}, {"frequency_cm-1": 351, "symmetry": "B2g", "relative_intensity": null, "raman_active": true, "kinetic_energy": "S 89%"}, {"frequency_cm-1": 352, "symmetry": "Eu (⊥ c)", "relative_intensity": 5, "raman_active": false, "kinetic_energy": "S 89%"}, {"frequency_cm-1": 363, "symmetry": "B2u", "relative_intensity": null, "raman_active": false, "kinetic_energy": "S 100%", "motion": "stretches Ge–S"}, {"frequency_cm-1": 363, "symmetry": "B1u", "relative_intensity": null, "raman_active": false, "kinetic_energy": "S 100%", "motion": "stretches Ge–S"}, {"frequency_cm-1": 364, "symmetry": "A2g", "relative_intensity": null, "raman_active": false, "kinetic_energy": "S 100%", "motion": "stretches Ge–S"}, {"frequency_cm-1": 365, "symmetry": "A1g", "relative_intensity": null, "raman_active": true, "kinetic_energy": "S 99%", "motion": "stretches Ge–S"}, {"frequency_cm-1": 375, "symmetry": "Eg", "relative_intensity": null, "raman_active": true, "kinetic_energy": "S 67%, Ge 33%", "motion": "stretches Ge–S"}, {"frequency_cm-1": 376, "symmetry": "Eg", "relative_intensity": null, "raman_active": true, "kinetic_energy": "S 67%, Ge 33%", "motion": "stretches Ge–S"}, {"frequency_cm-1": 382, "symmetry": "Eu (⊥ c)", "relative_intensity": 25, "raman_active": false, "kinetic_energy": "S 68%, Ge 30%", "motion": "stretches Ge–S"}, {"frequency_cm-1": 385, "symmetry": "Eu (⊥ c)", "relative_intensity": 0, "raman_active": false, "kinetic_energy": "S 67%, Ge 30%", "motion": "stretches Ge–S"}, {"frequency_cm-1": 386, "symmetry": "A2u (∥ c)", "relative_intensity": 30, "raman_active": false, "kinetic_energy": "S 66%, Ge 33%", "motion": "stretches Ge–S"}, {"frequency_cm-1": 388, "symmetry": "A1u", "relative_intensity": null, "raman_active": false, "kinetic_energy": "S 66%, Ge 33%", "motion": "stretches Ge–S"}, {"frequency_cm-1": 395, "symmetry": "B2g", "relative_intensity": null, "raman_active": true, "kinetic_energy": "S 67%, Ge 31%", "motion": "stretches Ge–S"}, {"frequency_cm-1": 402, "symmetry": "B1g", "relative_intensity": null, "raman_active": true, "kinetic_energy": "S 66%, Ge 33%", "motion": "stretches Ge–S"}]}, "ground_state": {"method": "r²SCAN+rVV10", "program": "dft", "energy_above_hull_meV_per_atom": 0, "magnetic_order": "none"}, "notes_on_the_results": {"notes": ["The Born charges, as means over directions and each element's atoms, are 2.99 for Ba, 3.12 for Ge, 3.36 for Sb and −2.25 for S. A line's dipole needn't follow from the mean Born charges, since their principal values run from 2.04 to 3.66 for Ba, from 2.28 to 4.81 for Ge, from 1.68 to 4.95 for Sb and from −3.62 to −1.20 for S."]}, "run_times": {"this_property": ["r²SCAN+rVV10 finite-difference Γ-point phonons with their ground state (68 atoms, 3×3×3 k-mesh): 24 min on 16 vCPUs (AMD EPYC).", "r²SCAN DFPT permittivity and Born charges with their ground state (68 atoms, 3×3×3 k-mesh, further k-points of its own for the field's response): 2.2 min on 16 vCPUs (AMD EPYC).", "Together these used 7.1 vCPU-hours."]}}